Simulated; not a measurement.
{"formula": "ScGa(BO3)2", "space_group": "R-3", "property": "Seebeck coefficient against doping and temperature", "of": {"carriers": "holes"}, "method": {"name": "Boltzmann equation at a constant relaxation time, on HSE06's bands with spin–orbit coupling, as our own script fitted them to its levels and r²SCAN's", "program": "The DFT code and BoltzTraP2 26.3.1", "known_error": "In our only tests with gaps over 1 eV in r²SCAN, on three oxides and TiCoSb, whose gaps reach 2.2 eV, it fell short of all 14 measured coefficients, typically by a third."}, "notes": ["BoltzTraP2 interpolated the bands from 267 k-points that symmetry leaves distinct, and misses further points near the edges by about 1 meV.", "Each mass is that of one parabolic band with as many holes and the same conductivity or Seebeck coefficient.", "The values without an axis are for grains of all orientations side by side.", "While one sign of carrier conducts, the coefficient depends on how the relaxation time changes with energy, and not on its length. The second set of values has scattering in proportion to the density of states, which in doped crystals missed measurements by more, nearly always falling short, and sometimes had the wrong sign.", "Doping only moves the Fermi level in the static crystal's bands, which is crude at 10²¹ per cm³. Phonon drag and polarons are left out, and whether the crystal can be so doped or so heated isn't calculated.", "The remaining notes are on the crystal's structure and ground state.", "The gap in r²SCAN is typically 20 to 30% too narrow, by our tests."], "caution": "Some of these results are doubtful; see the notes after them.", "values": {"net_doping_per_cm3": [1e+18, 1e+19, 1e+20, 1e+21], "seebeck_coefficient_microvolt_per_K": {"300 K": [745, 547, 350, 168], "600 K": [836, 637, 440, 246], "900 K": [877, 679, 481, 284]}, "seebeck_coefficient_with_scattering_by_density_of_states_microvolt_per_K": {"300 K": [679, 481, 285, 109], "600 K": [776, 578, 380, 191], "900 K": [832, 634, 436, 242]}, "seebeck_coefficient_by_axis_microvolt_per_K": {"a": {"300 K": [743, 545, 348, 166], "600 K": [832, 634, 436, 242], "900 K": [874, 676, 477, 280]}, "c": {"300 K": [753, 555, 359, 178], "600 K": [849, 651, 453, 259], "900 K": [889, 691, 493, 296]}}, "conductivity_over_relaxation_time_1e18_per_ohm_m_s": {"300 K": [0.012, 0.12, 1.2, 11], "600 K": [0.0097, 0.097, 0.96, 9.2], "900 K": [0.008, 0.08, 0.79, 7.7]}, "conductivity_over_relaxation_time_by_axis_1e18_per_ohm_m_s": {"a": {"300 K": [0.015, 0.15, 1.4, 14], "600 K": [0.011, 0.11, 1.1, 11], "900 K": [0.0092, 0.092, 0.92, 8.9]}, "c": {"300 K": [0.0072, 0.072, 0.72, 7.0], "600 K": [0.0063, 0.063, 0.63, 6.1], "900 K": [0.0055, 0.055, 0.55, 5.4]}}, "fermi_level_below_the_valence_band_top_eV": {"300 K": [-0.16, -0.1, -0.04, 0.04], "600 K": [-0.38, -0.26, -0.14, -0.02], "900 K": [-0.63, -0.45, -0.27, -0.08]}, "conductivity_mass_in_electron_masses": {"300 K": [2.3, 2.3, 2.3, 2.5], "600 K": [2.9, 2.9, 2.9, 3.0], "900 K": [3.5, 3.5, 3.6, 3.7]}, "seebeck_mass_in_electron_masses": {"300 K": [7.0, 7.0, 7.1, 7.2], "600 K": [7.1, 7.1, 7.1, 7.1], "900 K": [6.5, 6.5, 6.5, 6.4]}, "highest_power_factor_over_relaxation_time_1e10_W_per_m_K2_s": {"300 K": 32, "600 K": 56, "900 K": 62}, "doping_at_that_power_factor_per_cm3": {"300 K": 1e+21, "600 K": 1e+21, "900 K": 1e+21}, "seebeck_coefficient_at_that_power_factor_microvolt_per_K": {"300 K": 168, "600 K": 246, "900 K": 284}, "gap_of_these_bands_eV": 6.51}, "structure": {"cell": {"a": 4.659, "c": 14.808}, "sites": [["Sc", "3a", 0, 0, 0], ["Ga", "3b", 0, 0, 0.5], ["B", "6c", 0, 0, 0.2442], ["O", "18f", 0.0129, 0.3018, 0.2461]], "relaxed_in": "r²SCAN", "starting_structure": "a calculated one, made by putting other elements into a structure from the Materials Project or the Crystallography Open Database and relaxing it with the learned potential PET-OMat"}, "ground_state": {"method": "r²SCAN", "program": "dft", "energy_above_hull_meV_per_atom": 0, "magnetic_order": "none"}, "notes_on_the_results": {"notes": ["The bands are r²SCAN's, corrected by a fit to HSE06's own levels at 59 k-points. Near the edges the fit misses a point that is left out of it by about 4 meV, on average.", "The bands have a gap of 6.51 eV, against a gap of 5.04 eV in r²SCAN with spin–orbit coupling.", "Within 0.3 eV of their top, the valence bands have maxima at the zone-boundary point k = (0.5, 0, 0.5) (3 valleys) and at Γ (one valley, shared by 2 bands, 0.04 eV lower). Here k is in the reciprocal axes of the conventional cell. Valleys with a barrier of under 15 meV between them count as one.", "The highest power factor is sought among the dopings of 10¹⁷ to 10²¹ per cm³ that give the coefficient the carriers' own sign, and leave the Fermi level within 0.5 eV of the gap. At 300, 600 and 900 K it is still rising at one of those limits."]}, "run_times": {"this_property": ["r²SCAN+SOC single point with band energies, 5 runs (10 atoms, 100 k-points): from 6 s (bands at 18 k-points) to 9 s (bands at 78 k-points) on 16 vCPUs (AMD EPYC), summing to 36 s.", "Gaussian-process model of a hybrid's correction to the bands, 3 runs: 1 to 2 s each on 4 vCPUs (Intel Xeon), summing to 4 s.", "HSE06+SOC single point with band energies, 2 runs (10 atoms, 4×4×4 k-mesh, light settings): 60 s (bands at 20 k-points) and 78 s (bands at 25 k-points) on 16 vCPUs (AMD EPYC).", "BoltzTraP2, band interpolation and Boltzmann transport (10 atoms, 10 bands, 267 irreducible k-points): 8 s on 4 vCPUs (Intel Xeon).", "BoltzTraP2, band interpolation and search for valleys (10 atoms, 10 bands, 267 irreducible k-points): 3 s on 4 vCPUs (Intel Xeon).", "Together these used 47 vCPU-minutes."]}}